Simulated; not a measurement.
{"formula": "ZrCoIrGa", "space_group": "F-43m", "property": "altermagnetism and spin splitting", "method": {"name": "r²SCAN", "program": "dft", "known_error": "Its classing of a given order agreed with a second analysis for all 137 antiferromagnets in our tests, so it is as sure as the calculated order and structure."}, "notes": ["The values leave out spin–orbit coupling.", "The remaining notes are on the crystal's structure and ground state.", "r²SCAN puts the magnetic metals Cr, Fe and Co too low in energy beside many of their compounds, so one that has been made can seem unstable, most of all where that element is among its competing phases.", "r²SCAN can give a metal moments that are too large, or that the real one lacks, and can choose the wrong order."], "structure": {"cell": {"a": 6.229}, "sites": [["Zr", "4a", 0, 0, 0], ["Co", "4c", 0.25, 0.25, 0.25], ["Ir", "4d", 0.75, 0.75, 0.75], ["Ga", "4b", 0.5, 0.5, 0.5]], "relaxed_in": "r²SCAN", "starting_structure": "a calculated one from the Open Quantum Materials Database"}, "values": {"is_altermagnet": false, "largest_spin_moment_within_a_sphere_μB": 1.51}, "ground_state": {"method": "r²SCAN", "program": "dft", "energy_above_hull_meV_per_atom": 35, "magnetic_order": "antiferromagnetic"}, "notes_on_the_results": {"notes": ["In the calculated order, spins are opposed in 2/3 of the Co–Co pairs at 4.40 Å and in none at 6.23 Å. The real crystal's pattern can be another.", "It isn't an altermagnet, since a translation takes one spin's atoms to the other's, which makes the two spins' bands the same at every k-point. None of the orders that were searched is one."]}}